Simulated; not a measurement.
{"formula": "HfSnBr6", "space_group": "P-31c", "property": "Mössbauer parameters", "of": {"nucleus": "119Sn"}, "method": {"name": "r²SCAN+rVV10", "program": "dft", "known_error": "In our tests its isomer shifts missed 27 measured ones by 0.12 mm/s on average, and its splittings were typically a quarter off, and too large for tin(II)."}, "notes": ["The parameters are for atoms at rest. Velocities are for the γ ray of 23.87 keV. The splitting has the sign of eQVzz, for the excited level's tabulated quadrupole moment Q of −132 mb (Stone, IAEA, INDC(NDS)-0833, 2021).", "The isomer shift is against CaSnO₃ or SnO₂, from the density at the nucleus by a straight line that is fitted to the measured shifts of 27 sites. How well it ranks similar crystals hasn't been tested.", "Spin–orbit coupling is left out, which can move the gradients at and beside Hf and Sn. In our tests it moved some heavy elements' by next to nothing, and Bi's in Bi₂Se₃ by over half.", "The remaining notes are on the crystal's structure and ground state.", "The gap of a halide in r²SCAN+rVV10 is typically 25 to 35% too narrow, by our tests.", "With spin–orbit coupling a gap in r²SCAN+rVV10 is usually too narrow, so it needn't be nearer the real one than the gap without."], "values": {"sites": {"Sn": {"isomer_shift_mm_per_s": 4.15, "quadrupole_splitting_mm_per_s": -0.11, "Vzz_1e21_V_per_m2": 1.27, "asymmetry": 0, "Vzz_axis": "along c"}}}, "structure": {"cell": {"a": 7.094, "c": 12.248}, "sites": [["Hf", "2c", "1/3", "2/3", 0.25], ["Sn", "2a", 0, 0, 0.25], ["Br", "12i", 0.0317, 0.3686, 0.1255]], "relaxed_in": "r²SCAN+rVV10", "starting_structure": "a guess, made by putting other elements into another crystal's structure, and relaxing or resizing it with learned potentials"}, "ground_state": {"method": "r²SCAN+rVV10", "program": "dft", "energy_above_hull_meV_per_atom": 0, "magnetic_order": "none"}, "notes_on_the_results": {"notes": ["By Löwdin's projections, Sn's valence shell holds 1.96 s and 1.45 p electrons, of which the p orbital along the axis of Vzz holds 0.47 electrons, and the two across it 0.49 each on average. These counts move charge from anions to cations, so they compare only between sites with like neighbours, and to about 0.03 electron. In our tests an imbalance of under 0.2 electron followed the gradient poorly. In a few test crystals an s electron was worth about +3.6 mm/s of shift, and a p electron −0.4."]}, "run_times": {"this_property": ["r²SCAN+rVV10 single point with electric field gradients (16 atoms, 75 k-points): 39 s on 4 vCPUs (Intel Xeon).", "r²SCAN+rVV10 single point (16 atoms, 75 k-points): 56 s on 4 vCPUs (Intel Xeon).", "Together these used 6.3 vCPU-minutes."]}}